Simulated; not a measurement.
{"formula": "SrV2O6", "space_group": "C2/c", "property": "Raman spectrum", "method": {"name": "harmonic modes at Γ, from force constants, Born charges and Raman tensors by perturbation theory in r²SCAN, with Placzek's formula for a powder's areas at 532 nm and 300 K, off resonance", "program": "The DFT code, with our own scripts for the modes, their symmetries and their areas", "known_error": "In our tests on 40 insulators, half of 110 measured Raman lines were met within 1.4%, and nine in ten within 7%; the line of largest area was the one that is measured strongest in 8 of 10 crystals (whose spectra we took from memory), and no efficiency was set against a measured one."}, "notes": ["Strongest means of largest area. Widths aren't calculated, and a narrow line may stand taller.", "Only a few kinds of bond are examined in naming a mode's motion, so it may also stretch others.", "The remaining notes are on the crystal's structure and ground state.", "In our tests on thirteen oxides of pentavalent V, the gap in r²SCAN was from 13% narrower than the measured one to 30% wider, and more often wider."], "caution": "Some of these results are doubtful; see the notes after them.", "values": {"lines_allowed_by_symmetry": 27, "strongest_line_cm-1": 986, "strongest_line_percent_of_area": 33, "strongest_line_efficiency_1e-9_per_cm_per_sr": 250, "total_efficiency_1e-9_per_cm_per_sr": 760, "lines": [{"frequency_cm-1": 22, "symmetry": "Bg", "area_percent_of_strongest": null, "kinetic_energy_and_motion": "V 48%, O 46%"}, {"frequency_cm-1": 59, "symmetry": "Ag", "area_percent_of_strongest": 12, "kinetic_energy_and_motion": "O 49%, V 49%"}, {"frequency_cm-1": 74, "symmetry": "Bg", "area_percent_of_strongest": 4, "kinetic_energy_and_motion": "Sr 56%, O 35%"}, {"frequency_cm-1": 83, "symmetry": "Ag", "area_percent_of_strongest": 8, "kinetic_energy_and_motion": "Sr 38%, O 33%, V 29%"}, {"frequency_cm-1": 90, "symmetry": "Ag", "area_percent_of_strongest": 3, "kinetic_energy_and_motion": "O 90%"}, {"frequency_cm-1": 118, "symmetry": "Bg", "area_percent_of_strongest": "<1", "kinetic_energy_and_motion": "Sr 79%, O 16%"}, {"frequency_cm-1": 118, "symmetry": "Ag", "area_percent_of_strongest": 3, "kinetic_energy_and_motion": "O 51%, V 31%, Sr 18%"}, {"frequency_cm-1": 167, "symmetry": "Bg", "area_percent_of_strongest": 5, "kinetic_energy_and_motion": "O 72%, Sr 18%"}, {"frequency_cm-1": 194, "symmetry": "Bg", "area_percent_of_strongest": 2, "kinetic_energy_and_motion": "O 50%, V 31%, Sr 19%"}, {"frequency_cm-1": 204, "symmetry": "Ag", "area_percent_of_strongest": 1, "kinetic_energy_and_motion": "O 54%, Sr 35%"}, {"frequency_cm-1": 231, "symmetry": "Bg", "area_percent_of_strongest": 13, "kinetic_energy_and_motion": "O 64%, V 23%"}, {"frequency_cm-1": 245, "symmetry": "Ag", "area_percent_of_strongest": 17, "kinetic_energy_and_motion": "O 57%, V 42%"}, {"frequency_cm-1": 246, "symmetry": "Bg", "area_percent_of_strongest": 6, "kinetic_energy_and_motion": "O 87%"}, {"frequency_cm-1": 284, "symmetry": "Ag", "area_percent_of_strongest": 23, "kinetic_energy_and_motion": "O 98%"}, {"frequency_cm-1": 309, "symmetry": "Bg", "area_percent_of_strongest": 2, "kinetic_energy_and_motion": "O 89%"}, {"frequency_cm-1": 356, "symmetry": "Ag", "area_percent_of_strongest": "<1", "kinetic_energy_and_motion": "O 81%, V 18%"}, {"frequency_cm-1": 359, "symmetry": "Bg", "area_percent_of_strongest": 3, "kinetic_energy_and_motion": "O 87%"}, {"frequency_cm-1": 378, "symmetry": "Ag", "area_percent_of_strongest": 7, "kinetic_energy_and_motion": "O 91%"}, {"frequency_cm-1": 386, "symmetry": "Bg", "area_percent_of_strongest": 18, "kinetic_energy_and_motion": "O 90%"}, {"frequency_cm-1": 532, "symmetry": "Ag", "area_percent_of_strongest": 28, "kinetic_energy_and_motion": "O 70%, V 30%"}, {"frequency_cm-1": 588, "symmetry": "Bg", "area_percent_of_strongest": "<1", "kinetic_energy_and_motion": "V 71%, O 29%"}, {"frequency_cm-1": 661, "symmetry": "Ag", "area_percent_of_strongest": 28, "kinetic_energy_and_motion": "O 79%, V 21%; stretches V–O"}, {"frequency_cm-1": 832, "symmetry": "Bg", "area_percent_of_strongest": "<1", "kinetic_energy_and_motion": "O 69%, V 31%; stretches V–O"}, {"frequency_cm-1": 918, "symmetry": "Bg", "area_percent_of_strongest": 2, "kinetic_energy_and_motion": "O 83%, V 17%; stretches V–O"}, {"frequency_cm-1": 919, "symmetry": "Ag", "area_percent_of_strongest": 14, "kinetic_energy_and_motion": "O 67%, V 33%; stretches V–O"}, {"frequency_cm-1": 956, "symmetry": "Bg", "area_percent_of_strongest": 8, "kinetic_energy_and_motion": "O 83%, V 17%; stretches V–O"}, {"frequency_cm-1": 986, "symmetry": "Ag", "area_percent_of_strongest": 100, "kinetic_energy_and_motion": "O 80%, V 20%; stretches V–O"}], "optical_modes_by_where_symmetry_allows_them": {"Raman": "13Ag + 14Bg", "infrared": "12Au + 12Bu"}, "mean_electronic_permittivity": 3.12}, "structure": {"cell": {"a": 10.845, "b": 10.483, "c": 5.916, "beta": 109.01}, "sites": [["Sr", "4e", 0, 0.1231, 0.25], ["V", "8f", 0.2013, 0.4263, 0.2308], ["O", "8f", 0.1366, 0.0597, 0.6651], ["O", "8f", 0.1408, 0.4942, 0.45], ["O", "8f", 0.1598, 0.2757, 0.2019]], "relaxed_in": "r²SCAN", "starting_structure": "a calculated one from the Alexandria database"}, "ground_state": {"method": "r²SCAN", "program": "dft", "energy_above_hull_meV_per_atom": 22, "magnetic_order": "none"}, "notes_on_the_results": {"notes": ["Its lines under 50 cm⁻¹ aren't counted among the strongest, in the shares or in the efficiencies. They lie close to the laser's own line, and their areas go nearly as the inverse square of an unsure frequency. As calculated, and in percent of the strongest line above 50 cm⁻¹, the area is 8 at 22 cm⁻¹.", "In the vibration at 986 cm⁻¹, with the largest move of an atom taken as 0.1 Å, the first-order changes of length include −0.02 to +0.13 Å for V–O (1.64 to 1.78 Å long, and changing most at 1.64) and −0.08 to −0.04 Å for Sr–O (2.44 to 2.57 Å long, and changing most at 2.44).", "For the three strongest lines above 50 cm⁻¹, the sites with at least 15% of the kinetic energy are: O3 (55%), O1 (24%) and V (20%) in the Ag line at 986 cm⁻¹; O2 (79%) and V (21%) in the Ag line at 661 cm⁻¹; O2 (54%) and V (30%) in the Ag line at 532 cm⁻¹. An element's sites are numbered in the structure's order.", "In its harmonic spectrum, by frozen waves, a mode at Γ or on the zone's boundary is too soft, beside the calculation's noise, to be sure of its frequency or that it's real.", "The remaining notes are on the crystal's structure and ground state.", "The crystal lies 22 meV per atom above another structure of this formula, a measured one (COD 1540209) in space group Pnma."]}, "run_times": {"this_property": ["r²SCAN DFPT Γ-point phonons, permittivity and Born charges with their ground state (18 atoms, 36 k-points, further k-points of its own for the field's response): 37 s on 16 vCPUs (AMD EPYC).", "r²SCAN DFPT Raman tensors and χ⁽²⁾ with their ground state (18 atoms, 12 k-points, 36-point k-mesh for the density and further k-points of its own for the field's response): 31 s on 16 vCPUs (AMD EPYC).", "Together these used 18 vCPU-minutes."]}}